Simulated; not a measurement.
{"property": "capture of carriers at a defect's level", "host": "silicon", "formula": "Si", "space_group": "Fd-3m", "defect": "a vacancy of Si next to an interstitial Cl", "symbol": "v_Si–Cl_i", "level": "(+1/0)", "series": ["Capture at the levels of v_Si–Cl_i in silicon", "Capture at the (+1/0) level of v_Si in silicon, alone and with a neighbouring defect", "Capture at the (+1/0) level of Cl_i in silicon, alone and with a neighbouring defect"], "method": "Every value is calculated by DFT, and not measured, in our plane-wave PAW DFT code. Each is under its method's name: the screened hybrid HSE06; DD-r²SCAN, which is r²SCAN with a share of 1/ε∞ = 0.089 of unscreened exact exchange; the middle-range hybrid HISS; or plain r²SCAN, whose gap is too narrow. The cell has 216 sites, on r²SCAN's lattice, with a shifted 2×2×2 k-mesh and smooth cutoffs centred on 390 eV (HSE06 and HISS) and 360 eV (DD-r²SCAN and r²SCAN). Each charge's start came from a search of many sites, shapes and spins in r²SCAN and HSE06, on an earlier build. HSE06 relaxed those starts. To find two states that a downhill path joins, one charge's structure is then given the other charge and relaxed. Each method relaxed both states at those spins, and followed each along the line through the minima, with closed shells kept unpolarised. Lower electronic states were searched for at both minima's structures, and not at the other points. The points take a looser SCF tolerance than the default, which moved a test's energy by under 0.2 meV. Where the carrier leaves its orbital on the defect, the difference of the two curves is extended as a straight line. Levels have Kumagai and Oba's correction (Phys. Rev. B 89, 195205), and count from that method's own band edges. Cross-sections follow Alkauskas, Yan and Van de Walle (Phys. Rev. B 90, 075202), on each method's anharmonic curves. All take HSE06's electron–phonon coupling with the bands within 26 meV of the edge, uncorrected for the cell's charge, and a point charge's Sommerfeld factor at HSE06's harmonic mean mass. That analysis is by our own code. There is no spin–orbit coupling, dispersion term, vibrational entropy or narrowing of the gap by vibrations.", "lab_check": {"result": "This kind missed most of the marks that were set before it was compared with measurements. Only its levels passed. The figures are HSE06's, mostly for Si, Ge and GaN, and no gate oxide or silicon nitride was checked.", "levels": "Passed in HSE06 and DD-r²SCAN, and missed in the other two. 55 of 57 were found, and missed by 0.13 eV on average (10% of the gap), and by up to 0.67. DD-r²SCAN's missed by 0.13, HISS's by 0.18 and r²SCAN's by 0.28. Differences within a host missed by 0.14 eV, which is 90% of their mean size, though those over 0.2 eV had the right sign in 93% of pairs. The only three in oxides (Ga₂O₃ and ZnO) were all about 0.4 eV too shallow (34 to 71% of their depth). HSE06's gaps of GaN and AlN are 8% too narrow, and the other hybrids' 5 to 16% too wide. Oxides' gaps may be further off.", "relaxation_energies": "Missed. 20 were too large by 0.17 eV on average (53% of the measured mean), as an offset and not a factor, and the other hybrids' were larger still. In GaN about 0.07 eV of that comes from how the measured ones are defined. Changes within a host were good to 28%, and those over 0.1 eV had the right sign in 96% of pairs. Ten phonon energies were 37% too low, largely as they leave out the ions beyond the cell.", "light": "Missed. All 16 energies were too low, by 0.45 eV on average (17%; DD-r²SCAN's missed by 12% and HISS's by 11%) and by up to 1.3 in ZnO, though changes over 0.2 eV within a host all had the right sign. Ten widths in GaN were within 11% on average, but their order was unreliable.", "cross_sections": "Missed badly. 30 of 44 got a value. The 16 that release under three times their relaxation energy were off by a median factor of 10, and by up to 10⁵. The other 14 were off by a median factor of about 6,000, and by up to 10¹⁰ or more, nearly all too low, as were all 7 at attractive centres.", "barriers": "Missed. The cross-sections' own had a value for only 11, which missed by 0.02 eV on average, or as much as their size. Of the 16 classical barriers on the curves, 8 were under 0.1 eV, and the rest were 0.12 to 2.3 eV. So a high barrier or a small cross-section here doesn't show that the real capture is slow."}, "known_error": "A random sample, of 69 levels of 25 defects, was repeated in HSE06 in a cell about twice as large, at one k-point. In gaps over 2 eV the levels moved by 0.3% of the gap on average, the relaxation energies by 1.5% of their mean and the barriers by 5% of theirs. In narrower gaps those were 1.3%, 7% and 27%, the last mostly in a few cases. Cross-sections typically moved under twofold, but at worst by over 10⁵ (in Ge). By the later, fuller set of those repeats, about one in nine distances between the minima, and one in seven Huang–Rhys factors, moved by 10% or more. Searching 26 crossings in all coordinates changed their barriers by about 20% of their mean, and lowered 5 by over 0.1 eV. In a small cell, VASP's HSE06 repeated 172 sums of the two relaxation energies to 0.3% of their mean in the wider gaps, and to 0.5% in the narrower. In one more it ended in another electronic state, and was 55% higher. A barrier that rests on an extended curve is rough. Searching 61 defects again, with three times the random moves, found a lower state at 7 of their 183 stable charges (4%).", "definitions": "Q is the mass-weighted distance along the straight line from the higher charge's minimum (x = 0) to the lower's (x = 1). A charge's relaxation energy is its energy at the other's structure above its own minimum. Its phonon energy is from the cell's curvature along Q about that minimum, and its Huang–Rhys factor counts the phonons in its relaxation. A barrier on the curves is the least classical energy at which the two states meet, with the carrier at its band's edge. Tunnelling or a crossing off the line can make a real activation energy far lower, and a repulsive centre's field adds to it. Marcus's is (released − λ)²/4λ, for the mean relaxation energy λ, where the two are within twofold. A capture is inverted if it releases more than the final charge's relaxation energy. Light's energies are vertical ones, between the level and that band's edge. They're given where they lie in the gap and both charges keep the carrier on the defect, and don't show that it glows. A width is at half height, for a Gaussian. It takes one vibration along the line for all those in the cell, and so is narrower than they would give wherever soft and stiff ones both take part. A cross-section is for direct capture by many phonons alone, into one final structure, and is the coefficient over √(3kT/m), with the density-of-states mass. It leaves out capture through excited or hydrogen-like states, other vibrations, Auger capture and light, so a real one can be far larger. The carrier is taken to be in its band, though many oxides trap holes by themselves. A host's atom between the sites, with an empty site beside it, has sometimes just swung aside by about 1 Å, with its bonds whole. A small v is a vacancy.", "notes_with_values_in_HSE06_unless_they_name_another_method": ["Some of these results are doubtful; see the notes after them."], "band_gap_eV": {"HSE06": 1.14, "DD-r²SCAN": 1.15, "HISS": 1.42, "r²SCAN": 0.77}, "level_above_valence_band_eV": {"HSE06": 0.76, "DD-r²SCAN": 0.66, "HISS": 0.92, "r²SCAN": 0.47}, "distance_between_the_minima_u½Å": {"HSE06": 2.91, "DD-r²SCAN": 3.09, "HISS": 3.48, "r²SCAN": 2.66}, "longest_move_of_an_atom_Å": {"HSE06": 0.4, "DD-r²SCAN": 0.43, "HISS": 0.49, "r²SCAN": 0.37}, "states": [{"charge": 1, "net_spin_μB": 0, "structure_in_HSE06": "One Cl lies 0.51 Å from a 4-fold site of Si, with 2 Si at 2.34 Å.", "relaxation_energy_eV": {"HSE06": 0.17, "DD-r²SCAN": 0.18, "HISS": 0.29, "r²SCAN": 0.11}, "phonon_energy_meV": {"HSE06": 18, "DD-r²SCAN": 18, "HISS": 22, "r²SCAN": 15}, "Huang_Rhys_factor": {"HSE06": 9.4, "DD-r²SCAN": 9.9, "HISS": 13.0, "r²SCAN": 7.6}}, {"charge": 0, "net_spin_μB": 1, "structure_in_HSE06": "One Cl lies 0.57 Å from a 4-fold site of Si, with 1 Si at 2.13 Å.", "relaxation_energy_eV": {"HSE06": 0.1, "DD-r²SCAN": 0.15, "HISS": 0.21, "r²SCAN": 0.09}, "phonon_energy_meV": {"HSE06": 18, "DD-r²SCAN": 18, "HISS": 19, "r²SCAN": 18}, "Huang_Rhys_factor": {"HSE06": 5.4, "DD-r²SCAN": 8.0, "HISS": 11.0, "r²SCAN": 4.8}}], "electron_capture": {"reaction": "v_Si–Cl_i(+1) + e⁻ → v_Si–Cl_i(0)", "centre": "attractive", "energy_released_eV": {"HSE06": 0.38, "DD-r²SCAN": 0.49, "HISS": 0.5, "r²SCAN": 0.3}, "Marcus's_barrier_eV": {"HSE06": 0.12, "DD-r²SCAN": 0.17, "HISS": 0.07, "r²SCAN": 0.11}, "emitted_light_eV": {"HSE06": 0.29, "DD-r²SCAN": 0.35, "HISS": 0.3, "r²SCAN": 0.22}, "its_width_at_0_K_eV": {"DD-r²SCAN": 0.03}, "absorbed_light_that_frees_the_carrier_eV": {"HSE06": 0.55, "DD-r²SCAN": 0.67, "HISS": 0.79, "r²SCAN": 0.42}, "no_cross_section": "No usable electron–phonon coupling was obtained."}, "hole_capture": {"reaction": "v_Si–Cl_i(0) + h⁺ → v_Si–Cl_i(+1)", "centre": "neutral", "energy_released_eV": {"HSE06": 0.76, "DD-r²SCAN": 0.66, "HISS": 0.92, "r²SCAN": 0.47}, "barrier_on_the_curves_eV": {"HSE06": "over 2.5", "DD-r²SCAN": "not found, as too few points count", "HISS": "not found, as the level stops moving", "r²SCAN": "over 2.5"}, "Marcus's_barrier_eV": {"HSE06": 0.73, "DD-r²SCAN": 0.38, "HISS": 0.46, "r²SCAN": 0.34}, "emitted_light_eV": {"HSE06": 0.59, "DD-r²SCAN": 0.48, "HISS": 0.63, "r²SCAN": 0.36}, "its_width_at_0_K_eV": {"HSE06": 0.08, "DD-r²SCAN": 0.08, "HISS": 0.1, "r²SCAN": 0.07}, "absorbed_light_that_frees_the_carrier_eV": {"HSE06": 0.85, "DD-r²SCAN": 0.8, "HISS": 1.13, "r²SCAN": 0.56}, "no_cross_section": "No usable electron–phonon coupling was obtained."}, "agreement_between_methods": {"the_level_lies": {"in the gap's upper half": "HSE06, DD-r²SCAN, HISS and r²SCAN"}, "the_electron's_capture_is": {"inverted": "HSE06, DD-r²SCAN, HISS and r²SCAN"}, "the_hole's_capture_is": {"inverted": "HSE06, DD-r²SCAN, HISS and r²SCAN"}, "range_of_λ_among_the_hybrids_as_percent_of_its_mean": 63}, "atoms_in_HSE06": {"bonds_and_near_distances_that_change_most_Å_from_+1_to_0": ["Si1–Cl1 2.344 → 2.848", "Si2–Cl1 2.344 → 2.131", "Si1–Si6 2.361 → 2.303", "Si7–Si5 2.382 → 2.347", "Si8–Si6 2.382 → 2.349", "Si2–Si5 2.361 → 2.333"], "columns": "atom | place at x = 0, in Å from the defect's middle | move to x = 1, in Å | moments at x = 0 and 1, in μB", "nearest_atoms": ["Cl1 | 0.00 0.00 0.00 | 0.10 0.27 0.27 | 0.00 0.07", "Si1 | -1.07 -1.47 -1.48 | 0.04 -0.10 -0.10 | 0.00 -0.37", "Si2 | -1.07 1.48 1.47 | 0.02 0.07 0.07 | 0.00 0.00", "Si3 | 2.10 1.55 -1.55 | -0.04 -0.04 0.00 | -0.41 0.44", "Si4 | 2.10 -1.55 1.55 | -0.04 0.00 -0.04 | 0.41 0.44", "Si5 | 0.54 2.70 2.70 | -0.02 0.07 0.07 | 0.00 0.00", "Si6 | 0.54 -2.70 -2.70 | 0.01 -0.07 -0.07 | 0.00 -0.04", "Si7 | -0.86 4.07 4.06 | -0.01 0.05 0.05 | 0.00 -0.01", "Si8 | -0.86 -4.06 -4.07 | 0.02 -0.04 -0.04 | 0.00 -0.04"]}, "curves_in_HSE06": {"columns": "x | Q in u½Å | the cell's energy in eV above its own minimum, of v_Si–Cl_i(+1) | of v_Si–Cl_i(0). Brackets mark a point that the curve leaves out, as one charge's electrons are changing their state there or before it, and a dash one that wasn't obtained.", "points": ["-1.28 | -3.73 | 2.654 | 2.558", "-1.13 | -3.28 | 1.735 | 1.687", "-0.75 | -2.18 | 0.498 | 0.550", "0.00 | 0.00 | 0.000 | 0.096", "0.25 | 0.73 | 0.018 | 0.079", "0.50 | 1.45 | 0.057 | 0.051", "0.75 | 2.18 | 0.106 | 0.017", "1.00 | 2.91 | 0.171 | 0.000", "1.76 | 5.11 | 0.554 | 0.238", "2.17 | 6.32 | 0.994 | 0.619", "2.71 | 7.87 | 1.862 | 1.413", "3.26 | 9.46 | 3.095 | 2.605"]}, "host_crystal": {"primitive_cell_Å": ["0.0000 2.7221 -2.7221", "-2.7221 -2.7221 0.0000", "0.0000 2.7221 2.7221"], "supercell_matrix": [[-3, -6, -3], [-3, 0, 3], [-3, 0, -3]], "nearest_image_Å": 16.3, "means_over_directions_in_HSE06": {"optical_permittivity": 11.22, "static_permittivity": 11.2}, "masses_of_one_band_and_valley_in_HSE06": {"electron": {"density_of_states": 0.32, "harmonic_mean": 0.26}, "hole": {"density_of_states": 0.57, "harmonic_mean": 0.22}}}, "notes_on_the_results": {"notes_with_values_in_HSE06_unless_they_name_another_method": ["v_Si–Cl_i(+1) has opposed moments, and may be a broken-symmetry stand-in for its true spin state.", "v_Si–Cl_i(0) has opposed moments, and may be a broken-symmetry stand-in for its true spin state.", "In HSE06, DD-r²SCAN, HISS and r²SCAN the level stops moving along the line before it reaches the conduction band. An excited state, which an extended curve may follow, or other motions could still take it there, so this doesn't show that electrons are captured slowly.", "In HSE06 and r²SCAN the bound on the hole's barrier holds only on this straight line. Two parabolas with the mean relaxation energy would cross at under half that height, so a bent path may be far lower.", "In HISS the level stops moving along the line before it reaches the valence band. An excited state, which an extended curve may follow, or other motions could still take it there, so this doesn't show that holes are captured slowly."]}, "run_times": ["HSE06 relaxation and search for lower electronic states in our DFT code (216 atoms): 45 s on one H100.", "HSE06 relaxation and search for lower electronic states in our DFT code, 2 runs (216 atoms): 44 to 75 s each on one H200.", "HSE06 in our DFT code: both charges' relaxations, the points of both curves, and the searches for lower electronic states (216 atoms): 546 s on one H200.", "HSE06 relaxation of the perfect supercell, and band edges in the primitive cell, in our DFT code (216 atoms): 16 s on one H200.", "HSE06 electron–phonon couplings with the band edges in our DFT code (216 atoms): 224 s on one H200.", "DD-r²SCAN in our DFT code: both charges' relaxations, the points of both curves, and the searches for lower electronic states (216 atoms): 702 s on one H200.", "DD-r²SCAN relaxation of the perfect supercell, and band edges in the primitive cell, in our DFT code (216 atoms): 19 s on one H200.", "HISS in our DFT code: both charges' relaxations, the points of both curves, and the searches for lower electronic states (216 atoms): 634 s on one H200.", "HISS relaxation of the perfect supercell, and band edges in the primitive cell, in our DFT code (216 atoms): 29 s on one H200.", "r²SCAN in our DFT code: both charges' relaxations, the points of both curves, and the searches for lower electronic states (216 atoms): 2,768 s on 32 vCPUs (AMD EPYC).", "r²SCAN relaxation of the perfect supercell, and band edges in the primitive cell, in our DFT code (216 atoms): 34 s on 32 vCPUs (AMD EPYC)."]}